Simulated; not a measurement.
{"formula": "PdPaS3", "space_group": "P2_1/c", "property": "altermagnetism and spin splitting", "method": {"name": "r²SCAN", "program": "dft", "known_error": "Its classing of a given order agreed with a second analysis for all 137 antiferromagnets in our tests, so it is as sure as the calculated order and structure."}, "notes": ["These values belong to the calculated collinear order, which may well not be the real one, and another order would have others.", "The values leave out spin–orbit coupling.", "The remaining notes are on the crystal's structure and ground state.", "Few compounds of Pa have been made, so a missing competing phase is likelier than usual.", "r²SCAN can choose the wrong magnetic order, or give one to a crystal that really has none."], "caution": "The crystal's structure or ground state is in some doubt; see the notes after the results.", "structure": {"cell": {"a": 7.231, "b": 7.626, "c": 8.53, "beta": 108.35}, "sites": [["Pd", "4e", 0.0873, 0.1907, 0.4407], ["Pa", "4e", 0.2276, 0.625, 0.4201], ["S", "4e", 0.1118, 0.5663, 0.7003], ["S", "4e", 0.2335, 0.5666, 0.1062], ["S", "4e", 0.3971, 0.1835, 0.9973]], "relaxed_in": "r²SCAN", "starting_structure": "a calculated one from the Alexandria database"}, "values": {"is_altermagnet": false, "largest_spin_moment_within_a_sphere_μB": 0.27, "best_other_order_less_best_altermagnet_meV_per_magnetic_atom": -20}, "ground_state": {"method": "r²SCAN", "program": "dft", "energy_above_hull_meV_per_atom": 67, "magnetic_order": "antiferromagnetic"}, "notes_on_the_results": {"notes": ["In the calculated order, spins are parallel out to 3.45 Å, and opposed in all of the Pd–Pd pairs at 4.36 Å and in all at 4.91 Å. The real crystal's pattern can be another.", "It isn't an altermagnet, since a translation takes one spin's atoms to the other's, which makes the two spins' bands the same at every k-point. Of the orders that were searched, the best altermagnet lies 20 meV per Pd higher. That compares the best order of each sort on the structure and k-points of the search's rougher runs, and so leaves out what each gains by relaxing. The two oppose about the same shares of the near pairs of spins, so a list of orders by those shares may show them as one.", "The remaining notes are on the crystal's structure and ground state.", "The ground state's band edges weren't searched for again with spin–orbit coupling, so its gap with that may be too wide.", "In r²SCAN, a gap as narrow as this crystal's is often half the real one, or less."]}}